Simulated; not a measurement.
{"formula": "CuFe2O4", "space_group": "Imma", "property": "phonon spectrum", "method": {"name": "harmonic phonons by finite displacements in r²SCAN+U", "program": "The DFT code for the forces and phonopy 4.13 for the interpolation, with our own scripts for the force constants and sums", "known_error": "In our tests of r²SCAN on magnetic insulators, mostly with a U, the highest optical frequency at Γ, without any longitudinal shift, was typically 1% from the measured one and at worst 35% (17 crystals), and the entropy, which lacks the spins' part, up to 22% too low (4)."}, "notes": ["The force constants are from frozen waves at 5 distinct wavevectors, on a superlattice that is at least 11 Å across.", "The LO–TO splitting is from Born charges and ε∞ found by perturbation theory with PBEsol+U, on the crystal as relaxed in PBEsol+U, with a U of 7 eV on Cu and 3.5 eV on Fe, so the longitudinal modes and the highest frequency are less sure than the rest.", "The sums over the modes are given whether or not the crystal survives to each temperature, and leave out anharmonicity, thermal expansion and the spins' part.", "The forces are those of its calculated ferrimagnetic order at 0 K.", "An instability between the calculated wavevectors could be missed, as could a weak one to a uniform strain.", "The Debye temperature is that of a Debye spectrum with the same mean frequency, and can lie far from the usual one, which rests on the sound waves.", "The dispersion's lines are in the reciprocal axes of the conventional cell, and run from Γ up to the wave that doubles the primitive cell. A point with * is interpolated, which is least sure for the lowest branches, and can make a real mode imaginary. At ζ = 0 the longitudinal modes have their shift for that direction.", "Wavevectors q are in the reciprocal axes of the conventional cell.", "The remaining notes are on the crystal's structure and ground state.", "r²SCAN binds monovalent Cu in oxides too weakly against divalent Cu and the metal, by about 0.1 eV for each Cu atom in our test against measurement. So it makes Cu₂O unstable against CuO and Cu, though the real one is stable.", "r²SCAN+U can choose the wrong magnetic order, or give one to a crystal that really has none."], "caution": "The crystal's structure or ground state is in some doubt; see the notes after the results.", "values": {"has_imaginary_modes": false, "highest_frequency_cm-1": 701, "optical_frequencies_at_gamma_cm-1": [109, 137, 153, 155, 157, 164, 181, 200, 210, 212, 213, 249, 264, 275, 304, 308, 311, 313, 329, 333, 342, 375, 395, 397, 405, 431, 439, 459, 467, 494, 500, 537, 547, 550, 563, 563, 603, 680, 698], "frequencies_at_zone_boundary_cm-1": {"q = (1/2, 0, 1/2)": [90, 90, 121, 123, 140, 144, 146, 172, 173, 178, 204, 230, 233, 235, 260, 272, 290, 298, 300, 328, 329, 329, 346, 359, 371, 386, 391, 413, 432, 450, 471, 485, 491, 492, 508, 543, 565, 582, 622, 640, 674, 701], "q = (0, 1/2, 1/2)": [96, 97, 108, 112, 116, 148, 160, 173, 182, 204, 220, 237, 240, 244, 258, 260, 273, 303, 306, 321, 329, 331, 336, 380, 384, 384, 385, 400, 439, 441, 454, 488, 490, 511, 550, 555, 555, 562, 604, 622, 688, 688], "q = (0, 0, 1)": [99, 107, 116, 120, 147, 150, 151, 172, 185, 202, 203, 213, 214, 217, 264, 286, 294, 294, 303, 327, 329, 345, 351, 362, 367, 388, 403, 418, 443, 445, 472, 476, 478, 496, 520, 548, 550, 552, 628, 632, 685, 697], "q = (1/2, 1/2, 0)": [115, 115, 131, 131, 155, 155, 178, 178, 191, 191, 217, 217, 237, 237, 261, 261, 269, 269, 305, 305, 338, 338, 380, 380, 394, 394, 409, 409, 430, 430, 470, 470, 493, 493, 529, 529, 575, 575, 640, 640, 668, 668]}, "dispersion_cm-1": {"(ζ, 0, 0)": {"ζ = 0": [0, 0, 0, 110, 137, 155, 155, 157, 164, 181, 200, 210, 212, 213, 252, 264, 275, 304, 308, 311, 313, 329, 333, 342, 380, 395, 397, 405, 431, 459, 466, 467, 494, 500, 537, 547, 563, 563, 603, 672, 680, 698], "ζ = 1/2*": [85, 104, 123, 124, 144, 147, 150, 164, 166, 175, 194, 215, 237, 258, 270, 271, 283, 288, 315, 318, 327, 336, 341, 356, 372, 388, 390, 411, 437, 449, 470, 487, 489, 492, 509, 542, 570, 579, 617, 649, 671, 700], "ζ = 1": [99, 107, 116, 120, 147, 150, 151, 172, 185, 202, 203, 213, 214, 217, 264, 286, 294, 294, 303, 327, 329, 345, 351, 362, 367, 388, 403, 418, 443, 445, 472, 476, 478, 496, 520, 548, 550, 552, 628, 632, 685, 697]}, "(0, ζ, 0)": {"ζ = 0": [0, 0, 0, 109, 138, 153, 155, 157, 164, 181, 200, 210, 212, 213, 249, 264, 275, 304, 308, 313, 314, 329, 333, 375, 393, 397, 405, 431, 438, 439, 459, 467, 494, 500, 547, 550, 563, 563, 603, 633, 680, 698], "ζ = 1/2*": [90, 102, 107, 125, 128, 148, 155, 176, 181, 202, 214, 219, 238, 255, 259, 263, 272, 306, 312, 320, 325, 326, 340, 367, 375, 386, 388, 414, 438, 439, 471, 488, 490, 498, 548, 551, 557, 577, 586, 635, 678, 692], "ζ = 1": [99, 107, 116, 120, 147, 150, 151, 172, 185, 202, 203, 213, 214, 217, 264, 286, 294, 294, 303, 327, 329, 345, 351, 362, 367, 388, 403, 418, 443, 445, 472, 476, 478, 496, 520, 548, 550, 552, 628, 632, 685, 697]}, "(0, 0, ζ)": {"ζ = 0": [0, 0, 0, 109, 137, 153, 155, 157, 165, 181, 200, 212, 212, 213, 249, 264, 304, 308, 311, 313, 327, 333, 342, 360, 375, 395, 405, 409, 431, 439, 467, 477, 494, 500, 537, 547, 550, 563, 603, 637, 691, 698], "ζ = 1/2*": [62, 64, 108, 113, 138, 155, 156, 164, 166, 188, 202, 208, 212, 225, 252, 276, 303, 303, 309, 321, 331, 333, 346, 358, 371, 394, 404, 422, 424, 442, 470, 474, 492, 495, 530, 548, 550, 558, 615, 635, 687, 699], "ζ = 1": [99, 107, 116, 120, 147, 150, 151, 172, 185, 202, 203, 213, 214, 217, 264, 286, 294, 294, 303, 327, 329, 345, 351, 362, 367, 388, 403, 418, 443, 445, 472, 476, 478, 496, 520, 548, 550, 552, 628, 632, 685, 697]}}, "density_of_states": {"bin_width_cm-1": 40, "percent_of_modes": [0, 1, 5, 10, 9, 7, 7, 9, 8, 8, 5, 6, 6, 5, 4, 3, 3, 3]}, "mean_frequency_cm-1": 348, "mean_frequency_by_element_cm-1": {"Cu": 208, "Fe": 252, "O": 432}, "debye_temperature_of_the_mean_frequency_K": 668, "widest_gap_cm-1": 0, "zero_point_energy_meV_per_atom": 64.8, "vibrational_free_energy_meV_per_atom": {"50 K": 65, "100 K": 64, "200 K": 56, "298 K": 40, "600 K": -44, "1000 K": -211}, "vibrational_entropy_J_per_K_mol_atoms": {"50 K": 0.8, "100 K": 3.8, "200 K": 11.6, "298 K": 18.5, "600 K": 33.7, "1000 K": 45.9}, "isochoric_heat_capacity_J_per_K_mol_atoms": {"50 K": 2.1, "100 K": 7.3, "200 K": 15.3, "298 K": 19.4, "600 K": 23.3, "1000 K": 24.3}, "isochoric_specific_heat_at_298_K_J_per_g_K": 0.567, "mean_on_site_force_constant_N_per_m": {"Cu": 206, "Fe": 262, "O": 196}, "rms_displacement_along_one_axis_at_298_K_Å": {"Cu": 0.073, "Fe": 0.068, "O": 0.076}, "rms_displacement_along_one_axis_at_0_K_Å": {"Cu": 0.04, "Fe": 0.039, "O": 0.054}, "rms_displacement_by_axis_at_298_K_Å": {"Cu": {"a": 0.066, "b": 0.067, "c": 0.086}, "Fe": {"a": 0.067, "b": 0.064, "c": 0.072}, "O": {"a": 0.072, "b": 0.073, "c": 0.082}}}, "measured": ["Measured on CuFe2O4 (phase not stated): heat capacity 35.52 cal/(mol K) (298 K).", "Measured on CuFe2O4 (phase not stated): heat capacity 35.463 cal/(mol K) (298 K).", "Measured on CuFe2O4 (I41/amd): highest zone-centre phonon 696 cm⁻¹ (powder, nanostructure, Raman spectroscopy at room temperature).", "Measured on CuFe2O4 (phase not stated): standard entropy 20.965 J/(K·mol of atoms) (298 K).", "Measured on CuFe2O4 (phase not stated): standard entropy 33.7 cal/(mol K) (298 K).", "Measured on CuFe2O4 (phase not stated): standard entropy 146.4 J/(mol K) (298 K)."], "structure": {"cell": {"a": 5.76, "b": 5.819, "c": 8.852}, "sites": [["Cu", "4c", 0.25, 0.25, 0.25], ["Fe", "4a", 0, 0, 0], ["Fe", "4e", 0, 0.25, 0.6403], ["O", "8h", 0, 0.0194, 0.2352], ["O", "8i", 0.2361, 0.25, 0.9834]], "relaxed_in": "r²SCAN+U (U = 2.5 eV on Fe)", "starting_structure": "a calculated one from the Open Quantum Materials Database"}, "ground_state": {"method": "r²SCAN+U", "program": "dft", "energy_above_hull_meV_per_atom": 35, "magnetic_order": "ferrimagnetic"}, "notes_on_the_results": {"notes": ["The optical frequencies at Γ are without the shift of the longitudinal modes, which takes none above the highest.", "The zone's boundary is listed only where a wave doubles the cell. The softest mode there has 49% of its kinetic energy on Fe, 31% on Cu and 20% on O, and moves the atoms mostly along c. Cu moves furthest.", "The spectrum has no gap wider than 6 cm⁻¹.", "The remaining notes are on the crystal's structure and ground state.", "The crystal has moments on Cu, which has no U, and in our tests on such compounds the gap in r²SCAN+U was typically a third of HSE06's."]}, "run_times": {"this_property": ["r²SCAN+U single point (14 atoms, 6×6×6 k-mesh, spin-polarised): 28 s on 4 vCPUs (AMD EPYC).", "r²SCAN+U single point, 64 runs (spin-polarised): from 25 s (14 atoms, 6×6×6 k-mesh) to 88 s (28 atoms, 108 k-points) on 16 vCPUs (AMD EPYC), summing to 60 min.", "PBEsol+U single point, 5 runs (14 atoms, spin-polarised): from 8 s (48 k-points, light settings) to 21 s (245 k-points) on 4 vCPUs (AMD EPYC), summing to 59 s.", "PBEsol+U search for the lowest filling of the orbitals, 2 runs (14 atoms, 16 k-points, spin-polarised, light settings): 6 to 10 s each on 4 vCPUs (AMD EPYC).", "PBEsol+U relaxation (14 atoms, 72 k-points, spin-polarised, 6 steps): 23 s on 4 vCPUs (AMD EPYC).", "PBEsol+U single point with band energies (14 atoms, 245 k-points, bands at 94 k-points, spin-polarised): 14 s on 16 vCPUs (AMD EPYC).", "PBEsol+U single point with band energies, 2 runs (14 atoms, 245 k-points, spin-polarised): 22 s (bands at 11 k-points) and 23 s (bands at 12 k-points) on 4 vCPUs (AMD EPYC).", "PBEsol+U DFPT permittivity and Born charges with their ground state (14 atoms, 5×5×5 k-mesh, further k-points of its own for the field's response, spin-polarised): 30 s on 16 vCPUs (AMD EPYC).", "phonopy, phonon spectrum and thermal properties from given force constants (14 atoms): 9 s on 4 vCPUs (AMD EPYC).", "phonopy, phonon density of states from given force constants (14 atoms): 5 s on 4 vCPUs (AMD EPYC).", "phonopy, phonon dispersion from given force constants (14 atoms): 1 s on 4 vCPUs (AMD EPYC).", "Together these used 16 vCPU-hours."]}}